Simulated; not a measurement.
{"conductor": "Cu (fcc)", "boundary": "Σ5 (210)[001] symmetric tilt boundary", "disorientation_deg": 36.9, "guest": "C", "series": ["The resistance that guests add to the Σ5 (210)[001] symmetric tilt boundary of Cu (fcc)", "The resistance that C adds to conductors' grain boundaries"], "method": "Landauer transmission at zero bias between two semi-infinite perfect crystals, from plane-wave PAW DFT in our DFT code, in r²SCAN, PBEsol and LAK (the meta-GGA of Lebeda, Aschebrock and Kümmel), all on one structure. The junction's potential comes from a slab of 62 atoms, with about 15 Å or more of each crystal, k-points that span 38 Å or more, a Gaussian smearing of 0.1 eV and no search for lower electronic states. The program then solved that slab again with Fermi–Dirac occupations at 300 K, on k-points that it chose for an error of 1% in the resistance (480 inequivalent ones in r²SCAN, where the table of runs counts the first run's). Each crystal's potential comes from a bulk run of its own. The plane waves fade out smoothly around 450 eV in r²SCAN, 390 eV in PBEsol and 570 eV in LAK. The conductance per area, G, is averaged over the electrons' energies at 300 K, with the atoms at rest, and is summed over 1,316 inequivalent k-points in r²SCAN, which the program refined. With G₁ and G₂ the perfect crystals' ballistic conductances, the specific resistance is 1/G − (1/G₁ + 1/G₂)/2, a formula that takes the arriving electrons' directions to be randomised. 1 fΩ m² is 10⁻¹⁵ Ω m². Those sizes and methods are of the cell with 7.0 guests per nm². The clean boundary has the same cutoffs, in its own repeat.", "structure_found_by": "The clean boundary is flat, ordered and at 0 K. 1,082 trials on interatomic potentials, ranked by the learned potential PET-MAD, proposed its forms. r²SCAN relaxed the best in a periodic bicrystal, whose boundaries are about 12 Å apart, and this is the lowest that ended soundly, or the simplest that ties with it. It was then set between two perfect crystals at r²SCAN's lattice, which were held at the offset of that bicrystal's grains, and r²SCAN relaxed the 19 Å between them again, in a slab with about 7 Å or more of each. At 1.17 guests per nm², a learned potential proposed the guest's sites, r²SCAN relaxed 6 of them, and the lowest sound one was taken. Each denser cell starts from that site in a smaller repeat, with no new search, so it needn't be the lowest form at its coverage, and whether it would form wasn't calculated. Every cell was relaxed as a bicrystal with guests at one of its two boundaries, whose grains could part and slide, and then between perfect crystals as the clean one was. The guests are an ordered array, and not a random one. The dilute guest had no moment over 0.1 μB, so no cell has spin.", "tests": "On 15 ordered grain boundaries in 11 conductors, 25 Å of each crystal in the slab changed the resistance by at most 0.5%. Relaxing a region about 10 Å thicker around each of those boundaries changed its resistance by at most 2%. As a second code, SIESTA with TBtrans repeated 200 of our smaller ordered boundaries in PBEsol, on the same structures and by the same formula. Of those, 95 had a guest, and 183 were drawn at random. It gave no result on 2 more. Our DFT code's whole resistance differed from SIESTA's by a median 1.3%, and by at most 20%. In seven null tests, in which the guest was the host's own atom in a shaken supercell, the resistance came within 1.5% of the clean boundary's, and our margin for a real change is twice that. Without the refined run, what the guests add in the main method moved by a median 0.2% of the clean boundary's resistance, and by at most 3%, in 51 cells of 19 cases. A null test at copper's coherent twin was then 3.6% off, so without that run the margin is 7% at a boundary that reflects under a tenth.", "lab_check": "We found no usable measurement of what a known amount of an impurity adds to a boundary's resistance. On elemental metals' clean boundaries this method missed its lab check, as in earlier studies, since real polycrystals resisted up to several times as much.", "the_dilute_site": {"about": "In r²SCAN, PBEsol and RPBE, on r²SCAN's structures, scaled to each method's lattice, at a fixed length and at 0 K. A negative energy favours the boundary over the guest's lowest site in the bulk. In 20 tests, twice the area moved such an energy by about 0.04 eV on average (3 to 6% of the mean size), and by 0.2 eV at most. The lab check above isn't of these energies.", "sort": "an added atom", "distance_from_the_boundary's_plane_A": 0.0, "segregation_energy_eV": {"r²SCAN": -0.82, "PBEsol": -0.87, "RPBE": -0.53}}, "by_coverage": [{"guests_per_nm2": 1.17, "guests'_spacing_along_their_rows_and_between_those_A": [8.8, 9.8], "results": {"r²SCAN": {"specific_resistance_fOhm_m2": 0.223, "conductance_per_fOhm_m2": 0.9198, "perfect_crystal's_ballistic_conductance_per_fOhm_m2": 1.16, "percent_of_channels_reflected": 20.6, "program's_estimate_of_the_k_sum's_error_in_the_conductance_percent": 0.5}, "PBEsol": {"specific_resistance_fOhm_m2": 0.219, "conductance_per_fOhm_m2": 0.9247, "perfect_crystal's_ballistic_conductance_per_fOhm_m2": 1.16, "percent_of_channels_reflected": 20.3, "program's_estimate_of_the_k_sum's_error_in_the_conductance_percent": 0.6}, "LAK": {"specific_resistance_fOhm_m2": 0.23, "conductance_per_fOhm_m2": 0.9121, "perfect_crystal's_ballistic_conductance_per_fOhm_m2": 1.15, "percent_of_channels_reflected": 21.0, "program's_estimate_of_the_k_sum's_error_in_the_conductance_percent": 0.6}}, "clean_boundary's_specific_resistance_fOhm_m2": {"r²SCAN": 0.142, "PBEsol": 0.14, "LAK": 0.146}, "added_resistance_fOhm_m2": {"r²SCAN": 0.081, "PBEsol": 0.079, "LAK": 0.084}, "added_as_percent_of_the_clean": {"r²SCAN": 57, "PBEsol": 57, "LAK": 58}, "agreement": "All 3 methods with a value have it raise the resistance, by 57% to 58%.", "in_r²SCAN": {"guest's_neighbours_within_1.25_times_its_shortest_bonds_A": {"Cu": [2.05, 2.06, 2.06, 2.11, 2.11, 2.11, 2.11]}, "widening_over_the_clean_boundary_A": 0.04, "grains'_slide_from_the_start_A": 0.0, "largest_change_in_a_distance_under_3.5_A_from_the_start_A": 0.03, "guest's_Bader_charge_e": -0.99}}, {"guests_per_nm2": 3.5, "guests'_spacing_along_their_rows_and_between_those_A": [4.4, 6.5], "results": {"r²SCAN": {"specific_resistance_fOhm_m2": 0.406, "conductance_per_fOhm_m2": 0.7874, "perfect_crystal's_ballistic_conductance_per_fOhm_m2": 1.16, "percent_of_channels_reflected": 32.0, "program's_estimate_of_the_k_sum's_error_in_the_conductance_percent": 0.6}, "PBEsol": {"specific_resistance_fOhm_m2": 0.4, "conductance_per_fOhm_m2": 0.792, "perfect_crystal's_ballistic_conductance_per_fOhm_m2": 1.16, "percent_of_channels_reflected": 31.7, "program's_estimate_of_the_k_sum's_error_in_the_conductance_percent": 0.6}, "LAK": {"specific_resistance_fOhm_m2": 0.419, "conductance_per_fOhm_m2": 0.778, "perfect_crystal's_ballistic_conductance_per_fOhm_m2": 1.15, "percent_of_channels_reflected": 32.6, "program's_estimate_of_the_k_sum's_error_in_the_conductance_percent": 0.6}}, "clean_boundary's_specific_resistance_fOhm_m2": {"r²SCAN": 0.142, "PBEsol": 0.14, "LAK": 0.146}, "added_resistance_fOhm_m2": {"r²SCAN": 0.264, "PBEsol": 0.26, "LAK": 0.273}, "added_as_percent_of_the_clean": {"r²SCAN": 186, "PBEsol": 186, "LAK": 187}, "agreement": "All 3 methods with a value have it raise the resistance, by 186% to 187%.", "in_r²SCAN": {"guest's_neighbours_within_1.25_times_its_shortest_bonds_A": {"Cu": [2.04, 2.08, 2.08, 2.12, 2.12, 2.13, 2.13]}, "widening_over_the_clean_boundary_A": 0.09, "grains'_slide_from_the_start_A": 0.0, "largest_change_in_a_distance_under_3.5_A_from_the_start_A": 0.22, "guest's_Bader_charge_e": -0.99}}, {"guests_per_nm2": 7.0, "guests'_spacing_along_their_rows_and_between_those_A": [3.6, 4.0], "results": {"r²SCAN": {"specific_resistance_fOhm_m2": 0.637, "conductance_per_fOhm_m2": 0.6658, "perfect_crystal's_ballistic_conductance_per_fOhm_m2": 1.16, "percent_of_channels_reflected": 42.4, "program's_estimate_of_the_k_sum's_error_in_the_conductance_percent": 0.5}, "PBEsol": {"specific_resistance_fOhm_m2": 0.629, "conductance_per_fOhm_m2": 0.6703, "perfect_crystal's_ballistic_conductance_per_fOhm_m2": 1.16, "percent_of_channels_reflected": 42.2, "program's_estimate_of_the_k_sum's_error_in_the_conductance_percent": 0.4}, "LAK": {"specific_resistance_fOhm_m2": 0.664, "conductance_per_fOhm_m2": 0.6532, "perfect_crystal's_ballistic_conductance_per_fOhm_m2": 1.15, "percent_of_channels_reflected": 43.4, "program's_estimate_of_the_k_sum's_error_in_the_conductance_percent": 0.4}}, "clean_boundary's_specific_resistance_fOhm_m2": {"r²SCAN": 0.142, "PBEsol": 0.14, "LAK": 0.146}, "added_resistance_fOhm_m2": {"r²SCAN": 0.495, "PBEsol": 0.489, "LAK": 0.518}, "added_as_percent_of_the_clean": {"r²SCAN": 349, "PBEsol": 350, "LAK": 355}, "agreement": "All 3 methods with a value have it raise the resistance, by 349% to 355%.", "in_r²SCAN": {"guest's_neighbours_within_1.25_times_its_shortest_bonds_A": {"Cu": [2.03, 2.06, 2.06, 2.18, 2.18, 2.18, 2.19]}, "widening_over_the_clean_boundary_A": 0.21, "grains'_slide_from_the_start_A": 0.01, "largest_change_in_a_distance_under_3.5_A_from_the_start_A": 0.22, "guest's_Bader_charge_e": -1.0}}], "the_boundary": {"about": "In r²SCAN, for the clean boundary in the periodic bicrystal. A bond joins atoms within 3.05 Å. An atom is disturbed if its neighbours lie, as a root mean square, over a tenth of the shortest bond from their places in either grain.", "lattice_constants_A": [3.576, 3.576, 3.576], "energy_J_m2": 0.999, "excess_volume_A3_per_A2": 0.35, "repeat's_area_A2": 14.3, "the_boundary's_plane_is": "a mirror", "disturbed_atoms_per_nm2": 35.0, "net_bonds_missing_per_nm2": 21.0, "shortest_distances_A": {"bicrystal": {"Cu–Cu": 2.27}, "bulk": {"Cu–Cu": 2.53}}}, "structure_at_7.0_guests_per_nm2": {"guest's_place_among_the_atoms_between_counted_from_0": 11, "repeat_in_the_plane_A": [[3.5757, 0.0, 0.0], [-1.7878, 3.9977, 0.0]], "lower_crystal": {"fills_the_heights_below_A": 2.992, "vectors_A": [[-3.5757, 0.0, 0.0], [-1.7878, -3.9977, 0.0], [-1.7878, -1.5991, 0.7995]], "atoms_A": [["Cu", 0.893, 0.781, 5.79]]}, "atoms_between_A": [["Cu", 0.893, 1.582, 3.389], ["Cu", 0.893, 3.98, 4.192], ["Cu", -0.895, 2.381, 4.989], ["Cu", 0.893, 0.78, 5.792], ["Cu", 0.893, 3.179, 6.591], ["Cu", 2.681, 1.576, 7.384], ["Cu", -0.895, 3.976, 8.215], ["Cu", 0.893, 2.384, 8.967], ["Cu", 2.681, 0.755, 9.788], ["Cu", -0.895, 3.206, 10.7], ["Cu", 0.893, 1.642, 11.289], ["C", -0.895, 2.125, 12.448], ["Cu", 2.681, 0.091, 12.448], ["Cu", 0.893, 1.641, 13.608], ["Cu", -0.895, 3.205, 14.197], ["Cu", 2.681, 0.754, 15.109], ["Cu", 0.893, 2.383, 15.93], ["Cu", -0.895, 3.975, 16.682], ["Cu", 2.681, 1.575, 17.513], ["Cu", 0.893, 3.178, 18.306], ["Cu", 0.893, 0.778, 19.105], ["Cu", -0.894, 2.38, 19.908], ["Cu", 0.893, 3.979, 20.705], ["Cu", 0.893, 1.58, 21.508]], "upper_crystal": {"fills_the_heights_above_A": 21.905, "vectors_A": [[3.5757, 0.0, 0.0], [1.7878, 3.9977, 0.0], [1.7878, 1.5991, 0.7995]], "atoms_A": [["Cu", 0.893, 3.178, 18.307]]}}, "run_times": ["r²SCAN relaxation between two leads, in our DFT code, 2 runs (41 to 42 atoms): 29 to 84 s each on 16 vCPUs (AMD EPYC).", "r²SCAN relaxation of a bicrystal and its third vector, in our DFT code, 2 runs (180 to 181 atoms): 12 to 13 s each on one H200.", "r²SCAN relaxation between two leads, in our DFT code, 2 runs (83 to 247 atoms): 11 to 31 s each on one H200.", "r²SCAN transmission in our DFT code, 4 runs (61 to 367 atoms): 103 to 6,861 s each on one H200.", "PBEsol transmission in our DFT code, 3 runs (62 to 367 atoms): 105 to 4,762 s each on one H200.", "LAK transmission in our DFT code, 3 runs (62 to 367 atoms): 182 to 5,375 s each on one H200.", "PBEsol transmission in our DFT code (61 atoms): 2,292 s on 32 vCPUs (AMD EPYC).", "LAK transmission in our DFT code (61 atoms): 4,638 s on 32 vCPUs (AMD EPYC).", "r²SCAN relaxation of a bicrystal and its third vector, in our DFT code, 4 runs (30 to 61 atoms): 8 to 66 s each on 16 vCPUs (AMD EPYC)."]}